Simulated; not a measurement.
{"formula": "ScOF", "space_group": "P2_1/c", "property": "surface energy and band edges", "of": {"face": "(1 1 -1)", "termination": "F, with O at 0.35 Å beneath it as cut"}, "method": {"name": "r²SCAN on a slab, with HSE06 for the band edges that are marked so", "program": "dft", "known_error": "In our tests on ten faces, ionisation energies were on average 0.4 eV off in HSE06 and 0.8 in r²SCAN, and up to 1.1 and 1.7 too low (MgO), and seven faces' affinities 0.3 and 0.4 eV off on average, and up to 0.9 and 1.2; the surface energy is untested."}, "notes": ["The band edges are the crystal's own, and leave out the face's states in the gap.", "The cut breaks 9.2 Sc–O (2.09 Å) and 4.6 Sc–F (2.19 Å) bonds per nm², for the two new faces together.", "The slab is bare and stoichiometric. A learned potential (PET-OMat) chose its cut and starting positions, from which r²SCAN relaxed it, with its middle held. A reconstruction may have been missed.", "The remaining notes are on the crystal's structure and ground state.", "The gap in r²SCAN is typically 20 to 30% too narrow, by our tests."], "caution": "The crystal's structure or ground state is in some doubt; see the notes after the results.", "structure": {"cell": {"a": 5.167, "b": 5.146, "c": 5.236, "beta": 99.79}, "sites": [["Sc", "4e", 0.1918, 0.0275, 0.2876], ["O", "4e", 0.0441, 0.7462, 0.5123], ["F", "4e", 0.4424, 0.1724, 0.6598]], "relaxed_in": "r²SCAN", "starting_structure": "a calculated one from the Materials Project", "slab": {"atoms": 72, "thickness_A": 18.9, "surface_cell": {"a": 6.7, "b": 7.29, "gamma": 116.9}}}, "values": {"surface_energy_J_per_m2": 0.91, "ionisation_energy_eV": 7.21, "electron_affinity_eV": 2.17, "ionisation_energy_hse06_eV": 7.93, "electron_affinity_hse06_eV": 1.53, "gap_at_face_eV": 4.93, "filled_surface_states_above_valence_top_eV": 0.11, "tensile_surface_stress_averaged_over_directions_N_per_m": 2.4, "outer_atoms_move_out_from_slab_middle_A": {"F": -0.1}}, "ground_state": {"method": "r²SCAN", "program": "dft", "energy_above_hull_meV_per_atom": 0, "magnetic_order": "none"}, "notes_on_the_results": {"notes": ["The remaining notes are on the crystal's structure and ground state.", "Learned potentials relaxed some other structures of this formula and put them higher, and DFT didn't calculate them, so one may still be lower."]}, "run_times": {"this_property": ["The learned potential PET-OMat, first guess at the structure, which DFT may not use (12 atoms): 9 s on 4 vCPUs (AMD EPYC).", "The learned potential PET-OMat, screening and relaxations of candidate slabs, 3 runs (at most 128 atoms): from 45 s (1 face) to 4.0 min (15 faces) on 16 vCPUs, summing to 6.1 min.", "r²SCAN relaxation in a fixed cell (24 atoms, 16 k-points, cell with vacuum, 4 steps): 22 s on 4 vCPUs (Intel Xeon 6975P-C).", "r²SCAN relaxation in a fixed cell, 5 runs (cell with vacuum): from 12 s (24 atoms, 16 k-points, 5 steps) to 24 s (72 atoms, 9 k-points, 4 steps) on 16 vCPUs (AMD EPYC), summing to 93 s.", "r²SCAN single point, 9 runs: from 5 s (12 atoms, 80 k-points) to 33 s (36 atoms, 16 k-points, cell with vacuum) on 4 vCPUs, summing to 2.2 min.", "r²SCAN single point, 3 runs (cell with vacuum): from 12 s (36 atoms, 16 k-points) to 23 s (72 atoms, 9 k-points) on 16 vCPUs (AMD EPYC), summing to 48 s.", "r²SCAN single point with band energies, 3 runs (cell with vacuum): from 19 s (36 atoms, 16 k-points, bands at 28 k-points) to 42 s (72 atoms, 9 k-points, bands at 20 k-points) on 16 vCPUs (AMD EPYC), summing to 82 s.", "r²SCAN single point with band energies, 2 runs (12 atoms, bands at 1 k-point): 7 s (36 k-points) and 8 s (54 k-points) on 4 vCPUs (AMD EPYC).", "HSE06 single point with band energies (12 atoms, 36 k-points, bands at 5 k-points): 10 s on 16 vCPUs (AMD EPYC).", "HSE06 single point, 3 runs (cell with vacuum): from 96 s (24 atoms, 9 k-points) to 6.7 min (48 atoms, 4 k-points) on 16 vCPUs (AMD EPYC), summing to 11 min.", "Together these used 5.8 vCPU-hours.", "These runs were for 3 cuts of its faces together."]}}